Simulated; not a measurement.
{"material": "amorphous Sr₀.₈Ca₀.₂O₁ on 4H-SiC", "family": "amorphous insulators on GaN and silicon carbide", "design": {"channel": "4H-SiC", "host": "Sr", "guest": "Ca", "share": 0.2, "nitrogen": 0}, "what": "one periodic stack of amorphous Sr₀.₈Ca₀.₂O₁ and 4H-SiC(0001), with two interfaces", "formula": "Ca10Sr40C120H24O62Si120", "method": "Quenched from the melt with the learned potential PET-MAD, and partly relaxed in r²SCAN with the channel's inner planes held. The barriers use this stack's line-up, HSE06 edges for the channel, and dielectric-dependent PBE0 edges for the vibrating glass. The channel is two mirrored halves, whose backs are capped with hydrogen and face each other across a gap.", "check_against_measurements": {"summary": "Barriers for holes were compared with 18 photoemission values from three groups, mostly of simple oxides on GaN. A change of insulator within one group's values was 0.63 eV off, against 1.03 eV for predicting no change, but among the metal oxides alone it was hardly better than predicting no change. Barriers for electrons failed the same check (1.6 eV off, no better than no change), and oxynitrides, the interface's own dipole and the other properties are unchecked.", "properties": {"barrier for holes": {"bar": "missed, with an error in a change of 0.63 eV, where 0.5 was allowed and predicting no change gives 1.03", "least_change_taken_as_resolved": "0.65 eV"}}, "failed": {"barrier for electrons": "an error in a change of 1.63 eV, against a bar of 0.50 and 1.60 for predicting no change"}}, "known_limit": "Against 12 measured cases on GaN and SiC, ten of this method's conduction edges were within about 0.8 eV, as often high as low. MgO's was about 3 eV too low, and that of an oxide of Al and Ti 1.5 eV too high. So a change in the barrier for electrons between insulators was no better than predicting none.", "caveats": ["By our own rule, a cell is partly crystallised if its cations' strongest Bragg peak is over half a perfect crystal's. Glassy ones have 0.15 to 0.4 of it, and some lie between.", "The hybrid's gaps of these glasses can miss those of real films by about 2 eV either way. Silica's is 9.9 eV against a measured 8.9 (Afanas'ev and Stesmans, 2000), and MgO's barriers on GaN are 2.3 eV for holes and 0.1 for electrons, against a measured 1.2 and 2.8 (Supardan and colleagues, 2019)."], "quench_ps": 13.8, "partly_crystallised": false, "strongest_bragg_peak_of_the_cations": 0.202, "barriers_ev": {"electrons": -0.238, "holes": 1.353}, "r2scan_gap_at_one_k_point_ev": 1.574, "largest_force_left_ev_angstrom": 0.097, "structure_from_learned_potential": {"lattice_angstrom": [[9.228, 5.328, 0.0], [-9.228, 5.328, 0.0], [0.0, 0.0, 52.458]], "sites_fractional": [["Si", 0.993, 0.5016, 0.5236], ["Si", 0.1681, 0.8328, 0.5156], ["Si", 0.9985, 0.0015, 0.5247], ["Si", 0.1662, 0.3437, 0.5247], ["Si", 0.3353, 0.6735, 0.5236], ["Si", 0.3265, 0.1637, 0.5246], ["Si", 0.4983, 0.4946, 0.5238], ["Si", 0.665, 0.8318, 0.523], ["Si", 0.5061, 0.0039, 0.525], ["Si", 0.6631, 0.3319, 0.5232], ["Si", 0.829, 0.6638, 0.5156], ["Si", 0.8342, 0.1652, 0.5235], ["C", 0.1637, 0.6641, 0.5103], ["C", 0.3343, 0.0009, 0.5112], ["C", 0.1634, 0.1694, 0.512], ["C", 0.3357, 0.5049, 0.5114], ["C", 0.5012, 0.8368, 0.5108], ["C", 0.4948, 0.3279, 0.5109], ["C", 0.6631, 0.6643, 0.5099], ["C", 0.8332, 0.9978, 0.5108], ["C", 0.6681, 0.1681, 0.5109], ["C", 0.8294, 0.4982, 0.5094], ["C", 0.9996, 0.8339, 0.5109], ["C", 0.998, 0.3372, 0.5112], ["Si", 0.1665, 0.6651, 0.4739], ["Si", 0.3349, 0.0012, 0.4743], ["Si", 0.166, 0.1683, 0.4756], ["Si", 0.3338, 0.5006, 0.4753], ["Si", 0.5008, 0.8345, 0.475], ["Si", 0.4981, 0.3318, 0.475], ["Si", 0.6649, 0.6658, 0.4738], ["Si", 0.8335, 0.0005, 0.475], ["Si", 0.6668, 0.1664, 0.4751], ["Si", 0.8322, 0.4982, 0.4736], ["Si", 0.9998, 0.8343, 0.4734], ["Si", 0.9996, 0.3337, 0.4752], ["C", 0.1667, 0.5, 0.4625], ["C", 0.3333, 0.8333, 0.4625], ["C", 0.1667, 1.0, 0.4625], ["C", 0.3333, 0.3333, 0.4625], ["C", 0.5, 0.6667, 0.4625], ["C", 0.5, 0.1667, 0.4625], ["C", 0.6667, 0.5, 0.4625], ["C", 0.8333, 0.8333, 0.4625], ["C", 0.6667, 1.0, 0.4625], ["C", 0.8333, 0.3333, 0.4625], ["C", 0.0, 0.6667, 0.4625], ["C", 0.0, 0.1667, 0.4625], ["Si", 0.1667, 0.5, 0.4264], ["Si", 0.3333, 0.8333, 0.4264], ["Si", 0.1667, 1.0, 0.4264], ["Si", 0.3333, 0.3333, 0.4264], ["Si", 0.5, 0.6667, 0.4264], ["Si", 0.5, 0.1667, 0.4264], ["Si", 0.6667, 0.5, 0.4264], ["Si", 0.8333, 0.8333, 0.4264], ["Si", 0.6667, 1.0, 0.4264], ["Si", 0.8333, 0.3333, 0.4264], ["Si", 0.0, 0.6667, 0.4264], ["Si", 0.0, 0.1667, 0.4264], ["C", 0.1667, 0.6667, 0.4144], ["C", 0.3333, 0.0, 0.4144], ["C", 0.1667, 0.1667, 0.4144], ["C", 0.3333, 0.5, 0.4144], ["C", 0.5, 0.8333, 0.4144], ["C", 0.5, 0.3333, 0.4144], ["C", 0.6667, 0.6667, 0.4144], ["C", 0.8333, 0.0, 0.4144], ["C", 0.6667, 0.1667, 0.4144], ["C", 0.8333, 0.5, 0.4144], ["C", 0.0, 0.8333, 0.4144], ["C", 0.0, 0.3333, 0.4144], ["Si", 0.1667, 0.6667, 0.3784], ["Si", 0.3333, 0.0, 0.3784], ["Si", 0.1667, 0.1667, 0.3784], ["Si", 0.3333, 0.5, 0.3784], ["Si", 0.5, 0.8333, 0.3784], ["Si", 0.5, 0.3333, 0.3784], ["Si", 0.6667, 0.6667, 0.3784], ["Si", 0.8333, 0.0, 0.3784], ["Si", 0.6667, 0.1667, 0.3784], ["Si", 0.8333, 0.5, 0.3784], ["Si", 0.0, 0.8333, 0.3784], ["Si", 0.0, 0.3333, 0.3784], ["C", 1.0, 0.5, 0.3665], ["C", 0.1667, 0.8333, 0.3665], ["C", 0.0, 0.0, 0.3665], ["C", 0.1667, 0.3333, 0.3665], ["C", 0.3333, 0.6667, 0.3665], ["C", 0.3333, 0.1667, 0.3665], ["C", 0.5, 0.5, 0.3665], ["C", 0.6667, 0.8333, 0.3665], ["C", 0.5, 1.0, 0.3665], ["C", 0.6667, 0.3333, 0.3665], ["C", 0.8333, 0.6667, 0.3665], ["C", 0.8333, 0.1667, 0.3665], ["Si", 1.0, 0.5, 0.3304], ["Si", 0.1667, 0.8333, 0.3304], ["Si", 0.0, 0.0, 0.3304], ["Si", 0.1667, 0.3333, 0.3304], ["Si", 0.3333, 0.6667, 0.3304], ["Si", 0.3333, 0.1667, 0.3304], ["Si", 0.5, 0.5, 0.3304], ["Si", 0.6667, 0.8333, 0.3304], ["Si", 0.5, 1.0, 0.3304], ["Si", 0.6667, 0.3333, 0.3304], ["Si", 0.8333, 0.6667, 0.3304], ["Si", 0.8333, 0.1667, 0.3304], ["C", 0.1667, 0.6667, 0.3184], ["C", 0.3333, 0.0, 0.3184], ["C", 0.1667, 0.1667, 0.3184], ["C", 0.3333, 0.5, 0.3184], ["C", 0.5, 0.8333, 0.3184], ["C", 0.5, 0.3333, 0.3184], ["C", 0.6667, 0.6667, 0.3184], ["C", 0.8333, 0.0, 0.3184], ["C", 0.6667, 0.1667, 0.3184], ["C", 0.8333, 0.5, 0.3184], ["C", 0.0, 0.8333, 0.3184], ["C", 0.0, 0.3333, 0.3184], ["H", 0.1667, 0.6667, 0.298], ["H", 0.3333, 0.0, 0.298], ["H", 0.1667, 0.1667, 0.298], ["H", 0.3333, 0.5, 0.298], ["H", 0.5, 0.8333, 0.298], ["H", 0.5, 0.3333, 0.298], ["H", 0.6667, 0.6667, 0.298], ["H", 0.8333, 0.0, 0.298], ["H", 0.6667, 0.1667, 0.298], ["H", 0.8333, 0.5, 0.298], ["H", 0.0, 0.8333, 0.298], ["H", 0.0, 0.3333, 0.298], ["Si", 0.9957, 0.497, 0.9991], ["Si", 0.1698, 0.8373, 0.9985], ["Si", 0.0, 0.0101, 0.9984], ["Si", 0.1777, 0.336, 0.9996], ["Si", 0.3298, 0.662, 0.9972], ["Si", 0.333, 0.1655, 0.9977], ["Si", 0.5011, 0.5009, 0.9985], ["Si", 0.6629, 0.8302, 0.0064], ["Si", 0.5034, 0.0008, 0.9974], ["Si", 0.6674, 0.3387, 0.9978], ["Si", 0.8437, 0.6784, 0.9986], ["Si", 0.8318, 0.1689, 0.0079], ["C", 0.1651, 0.6654, 0.0108], ["C", 0.3382, 0.0015, 0.011], ["C", 0.1686, 0.1676, 0.0119], ["C", 0.3372, 0.5035, 0.012], ["C", 0.4969, 0.8318, 0.011], ["C", 0.4998, 0.3338, 0.0109], ["C", 0.67, 0.6673, 0.0118], ["C", 0.8302, 0.9996, 0.0126], ["C", 0.666, 0.1703, 0.0117], ["C", 0.8335, 0.5039, 0.0112], ["C", 0.005, 0.8437, 0.0114], ["C", 0.0035, 0.3324, 0.0118], ["Si", 0.1661, 0.6666, 0.047], ["Si", 0.3339, 0.0004, 0.047], ["Si", 0.1682, 0.1665, 0.0475], ["Si", 0.334, 0.5003, 0.0475], ["Si", 0.4978, 0.8324, 0.048], ["Si", 0.4994, 0.3332, 0.047], ["Si", 0.6669, 0.6656, 0.0483], ["Si", 0.8336, 0.9994, 0.0494], ["Si", 0.6652, 0.1678, 0.0484], ["Si", 0.8335, 0.5014, 0.0473], ["Si", 0.002, 0.8355, 0.0473], ["Si", 0.0016, 0.3343, 0.0485], ["C", 0.1667, 0.5, 0.0599], ["C", 0.3333, 0.8333, 0.0599], ["C", 0.1667, 1.0, 0.0599], ["C", 0.3333, 0.3333, 0.0599], ["C", 0.5, 0.6667, 0.0599], ["C", 0.5, 0.1667, 0.0599], ["C", 0.6667, 0.5, 0.0599], ["C", 0.8333, 0.8333, 0.0599], ["C", 0.6667, 1.0, 0.0599], ["C", 0.8333, 0.3333, 0.0599], ["C", 0.0, 0.6667, 0.0599], ["C", 0.0, 0.1667, 0.0599], ["Si", 0.1667, 0.5, 0.096], ["Si", 0.3333, 0.8333, 0.096], ["Si", 0.1667, 1.0, 0.096], ["Si", 0.3333, 0.3333, 0.096], ["Si", 0.5, 0.6667, 0.096], ["Si", 0.5, 0.1667, 0.096], ["Si", 0.6667, 0.5, 0.096], ["Si", 0.8333, 0.8333, 0.096], ["Si", 0.6667, 1.0, 0.096], ["Si", 0.8333, 0.3333, 0.096], ["Si", 0.0, 0.6667, 0.096], ["Si", 0.0, 0.1667, 0.096], ["C", 0.1667, 0.6667, 0.108], ["C", 0.3333, 0.0, 0.108], ["C", 0.1667, 0.1667, 0.108], ["C", 0.3333, 0.5, 0.108], ["C", 0.5, 0.8333, 0.108], ["C", 0.5, 0.3333, 0.108], ["C", 0.6667, 0.6667, 0.108], ["C", 0.8333, 0.0, 0.108], ["C", 0.6667, 0.1667, 0.108], ["C", 0.8333, 0.5, 0.108], ["C", 0.0, 0.8333, 0.108], ["C", 0.0, 0.3333, 0.108], ["Si", 0.1667, 0.6667, 0.144], ["Si", 0.3333, 0.0, 0.144], ["Si", 0.1667, 0.1667, 0.144], ["Si", 0.3333, 0.5, 0.144], ["Si", 0.5, 0.8333, 0.144], ["Si", 0.5, 0.3333, 0.144], ["Si", 0.6667, 0.6667, 0.144], ["Si", 0.8333, 0.0, 0.144], ["Si", 0.6667, 0.1667, 0.144], ["Si", 0.8333, 0.5, 0.144], ["Si", 0.0, 0.8333, 0.144], ["Si", 0.0, 0.3333, 0.144], ["C", 1.0, 0.5, 0.1559], ["C", 0.1667, 0.8333, 0.1559], ["C", 0.0, 0.0, 0.1559], ["C", 0.1667, 0.3333, 0.1559], ["C", 0.3333, 0.6667, 0.1559], ["C", 0.3333, 0.1667, 0.1559], ["C", 0.5, 0.5, 0.1559], ["C", 0.6667, 0.8333, 0.1559], ["C", 0.5, 1.0, 0.1559], ["C", 0.6667, 0.3333, 0.1559], ["C", 0.8333, 0.6667, 0.1559], ["C", 0.8333, 0.1667, 0.1559], ["Si", 1.0, 0.5, 0.192], ["Si", 0.1667, 0.8333, 0.192], ["Si", 0.0, 0.0, 0.192], ["Si", 0.1667, 0.3333, 0.192], ["Si", 0.3333, 0.6667, 0.192], ["Si", 0.3333, 0.1667, 0.192], ["Si", 0.5, 0.5, 0.192], ["Si", 0.6667, 0.8333, 0.192], ["Si", 0.5, 1.0, 0.192], ["Si", 0.6667, 0.3333, 0.192], ["Si", 0.8333, 0.6667, 0.192], ["Si", 0.8333, 0.1667, 0.192], ["C", 0.1667, 0.6667, 0.204], ["C", 0.3333, 0.0, 0.204], ["C", 0.1667, 0.1667, 0.204], ["C", 0.3333, 0.5, 0.204], ["C", 0.5, 0.8333, 0.204], ["C", 0.5, 0.3333, 0.204], ["C", 0.6667, 0.6667, 0.204], ["C", 0.8333, 0.0, 0.204], ["C", 0.6667, 0.1667, 0.204], ["C", 0.8333, 0.5, 0.204], ["C", 0.0, 0.8333, 0.204], ["C", 0.0, 0.3333, 0.204], ["H", 0.1667, 0.6667, 0.2244], ["H", 0.3333, 0.0, 0.2244], ["H", 0.1667, 0.1667, 0.2244], ["H", 0.3333, 0.5, 0.2244], ["H", 0.5, 0.8333, 0.2244], ["H", 0.5, 0.3333, 0.2244], ["H", 0.6667, 0.6667, 0.2244], ["H", 0.8333, 0.0, 0.2244], ["H", 0.6667, 0.1667, 0.2244], ["H", 0.8333, 0.5, 0.2244], ["H", 0.0, 0.8333, 0.2244], ["H", 0.0, 0.3333, 0.2244], ["O", 0.5206, 0.5462, 0.9056], ["O", 0.8948, 0.8721, 0.7863], ["O", 0.8403, 0.1555, 0.554], ["Sr", 0.2523, 0.1335, 0.8514], ["Sr", 0.9211, 0.8557, 0.6413], ["O", 0.9365, 0.5062, 0.8477], ["O", 0.6642, 0.3325, 0.9672], ["Sr", 0.4929, 0.1275, 0.7894], ["O", 0.0097, 0.3758, 0.6156], ["O", 0.7151, 0.8534, 0.7238], ["O", 0.3021, 0.1945, 0.7801], ["O", 0.3639, 0.4029, 0.6128], ["Sr", 0.9432, 0.0413, 0.7034], ["O", 0.105, 0.4193, 0.9193], ["O", 0.1704, 0.8401, 0.9679], ["O", 0.8873, 0.2141, 0.7374], ["Sr", 0.7112, 0.5526, 0.8827], ["O", 0.3252, 0.6932, 0.5538], ["O", 0.5112, 0.4906, 0.5542], ["Sr", 0.3271, 0.6746, 0.7692], ["O", 0.977, 0.0381, 0.9688], ["Sr", 0.6327, 0.7558, 0.8062], ["Sr", 0.1145, 0.4658, 0.8242], ["O", 0.4971, 0.3099, 0.6741], ["O", 0.6992, 0.7424, 0.6104], ["Sr", 0.9138, 0.5058, 0.6423], ["Ca", 0.9303, 0.1926, 0.6483], ["O", 0.7071, 0.3609, 0.7891], ["O", 0.3823, 0.0861, 0.6184], ["Ca", 0.3507, 0.4129, 0.8003], ["Sr", 0.2445, 0.4979, 0.64], ["Sr", 0.9992, 0.7235, 0.6981], ["Sr", 0.6065, 0.5429, 0.6962], ["O", 0.4622, 0.6313, 0.6716], ["Sr", 0.1286, 0.6438, 0.941], ["Sr", 0.7035, 0.5344, 0.9409], ["Sr", 0.3085, 0.9191, 0.5837], ["O", 0.1346, 0.8849, 0.8397], ["Ca", 0.5571, 0.8411, 0.6946], ["O", 0.0507, 0.7279, 0.6082], ["O", 0.3294, 0.6581, 0.9666], ["Sr", 0.0476, 0.1653, 0.7663], ["Sr", 0.4929, 0.2988, 0.5851], ["O", 0.1294, 0.6292, 0.6706], ["Sr", 0.1448, 0.7852, 0.8798], ["O", 0.4707, 0.1244, 0.8371], ["Sr", 0.1617, 0.209, 0.5857], ["Sr", 0.8194, 0.9699, 0.5834], ["O", 0.4653, 0.9583, 0.6697], ["Sr", 0.5915, 0.5159, 0.6374], ["O", 0.3224, 0.1558, 0.9669], ["O", 0.5483, 0.577, 0.7716], ["O", 0.1314, 0.2977, 0.6738], ["Ca", 0.3498, 0.4973, 0.9391], ["Sr", 0.6806, 0.3689, 0.8344], ["O", 0.9797, 0.4641, 0.9689], ["O", 0.0407, 0.9106, 0.7316], ["Sr", 0.493, 0.1496, 0.9386], ["Sr", 0.3444, 0.8457, 0.8257], ["Ca", 0.7917, 0.7453, 0.7499], ["O", 0.7874, 0.9596, 0.6667], ["O", 0.5384, 0.1592, 0.737], ["Sr", 0.3432, 0.9957, 0.7069], ["O", 0.168, 0.369, 0.5549], ["O", 0.3536, 0.7365, 0.6143], ["O", 0.7856, 0.2741, 0.6633], ["Sr", 0.8377, 0.6398, 0.5819], ["Sr", 0.2312, 0.5364, 0.6981], ["O", 0.7721, 0.525, 0.7304], ["Sr", 0.8114, 0.3004, 0.5836], ["O", 0.9768, 0.5219, 0.5538], ["Sr", 0.5758, 0.843, 0.6393], ["O", 0.66, 0.8094, 0.5532], ["O", 0.3658, 0.7771, 0.7241], ["O", 0.3778, 0.8053, 0.8689], ["Sr", 0.2554, 0.1827, 0.6518], ["Ca", 0.4884, 0.0579, 0.8778], ["Sr", 0.1335, 0.9182, 0.7725], ["O", 0.9992, 0.0758, 0.6186], ["O", 0.513, 0.5131, 0.9681], ["Ca", 0.575, 0.3883, 0.7574], ["O", 0.9378, 0.6279, 0.9079], ["Ca", 0.5604, 0.1762, 0.6499], ["O", 0.5279, 0.0066, 0.9675], ["Sr", 0.4136, 0.5848, 0.8652], ["Sr", 0.9193, 0.405, 0.8905], ["O", 0.9965, 0.9805, 0.5552], ["Sr", 0.6428, 0.0024, 0.7482], ["Sr", 0.7403, 0.2974, 0.7068], ["O", 0.2455, 0.3473, 0.8406], ["O", 0.5079, 0.0154, 0.5553], ["O", 0.3723, 0.6332, 0.8171], ["Sr", 0.1462, 0.5669, 0.5861], ["O", 0.6664, 0.5984, 0.8393], ["O", 0.8549, 0.7009, 0.9685], ["Sr", 0.933, 0.7036, 0.8193], ["O", 0.6771, 0.3512, 0.5535], ["O", 0.516, 0.9133, 0.7873], ["Ca", 0.9866, 0.2726, 0.951], ["O", 0.1356, 0.4007, 0.7809], ["Sr", 0.1152, 0.9793, 0.9412], ["Ca", 0.2487, 0.8392, 0.6448], ["O", 0.3124, 0.1429, 0.5552], ["O", 0.8023, 0.6293, 0.6683], ["O", 0.1061, 0.6845, 0.7865], ["O", 0.1872, 0.3423, 0.9691], ["O", 0.1398, 0.9414, 0.6713], ["O", 0.2882, 0.0204, 0.901], ["Sr", 0.9285, 0.4425, 0.7657], ["O", 0.7138, 0.429, 0.6099], ["Sr", 0.477, 0.6411, 0.5824], ["O", 0.6587, 0.2875, 0.8908]]}, "structure_after_r2scan": {"lattice_angstrom": [[9.228, 5.328, 0.0], [-9.228, 5.328, 0.0], [0.0, 0.0, 52.458]], "sites_fractional": [["Si", 0.993, 0.5017, 0.5234], ["Si", 0.1679, 0.8316, 0.5151], ["Si", 0.9973, 0.9988, 0.5244], ["Si", 0.1667, 0.343, 0.5247], ["Si", 0.3343, 0.6728, 0.5237], ["Si", 0.3253, 0.1621, 0.5244], ["Si", 0.4986, 0.4931, 0.5237], ["Si", 0.6636, 0.8306, 0.523], ["Si", 0.5064, 0.0036, 0.5253], ["Si", 0.663, 0.3312, 0.5232], ["Si", 0.8289, 0.6633, 0.5141], ["Si", 0.8355, 0.164, 0.5237], ["C", 0.1635, 0.6634, 0.5101], ["C", 0.3343, 0.9999, 0.5113], ["C", 0.1626, 0.1684, 0.5121], ["C", 0.336, 0.5045, 0.5116], ["C", 0.5003, 0.8361, 0.511], ["C", 0.4946, 0.3266, 0.5109], ["C", 0.663, 0.6638, 0.51], ["C", 0.8322, 0.9962, 0.5108], ["C", 0.6689, 0.1676, 0.5113], ["C", 0.8289, 0.4974, 0.5093], ["C", 0.9994, 0.8329, 0.5103], ["C", 0.9982, 0.3365, 0.5114], ["Si", 0.1667, 0.6651, 0.4738], ["Si", 0.335, 0.0007, 0.4743], ["Si", 0.1656, 0.1684, 0.4756], ["Si", 0.3341, 0.5006, 0.4754], ["Si", 0.5008, 0.8347, 0.4752], ["Si", 0.4979, 0.3314, 0.4751], ["Si", 0.6647, 0.6655, 0.4737], ["Si", 0.8333, 0.0004, 0.4751], ["Si", 0.6669, 0.1661, 0.4754], ["Si", 0.8319, 0.4978, 0.4735], ["Si", 0.0, 0.8343, 0.473], ["Si", 0.9996, 0.3337, 0.4753], ["C", 0.1667, 0.5, 0.4625], ["C", 0.3333, 0.8333, 0.4625], ["C", 0.1667, 1.0, 0.4625], ["C", 0.3333, 0.3333, 0.4625], ["C", 0.5, 0.6667, 0.4625], ["C", 0.5, 0.1667, 0.4625], ["C", 0.6667, 0.5, 0.4625], ["C", 0.8333, 0.8333, 0.4625], ["C", 0.6667, 1.0, 0.4625], ["C", 0.8333, 0.3333, 0.4625], ["C", 0.0, 0.6667, 0.4625], ["C", 0.0, 0.1667, 0.4625], ["Si", 0.1667, 0.5, 0.4264], ["Si", 0.3333, 0.8333, 0.4264], ["Si", 0.1667, 1.0, 0.4264], ["Si", 0.3333, 0.3333, 0.4264], ["Si", 0.5, 0.6667, 0.4264], ["Si", 0.5, 0.1667, 0.4264], ["Si", 0.6667, 0.5, 0.4264], ["Si", 0.8333, 0.8333, 0.4264], ["Si", 0.6667, 1.0, 0.4264], ["Si", 0.8333, 0.3333, 0.4264], ["Si", 0.0, 0.6667, 0.4264], ["Si", 0.0, 0.1667, 0.4264], ["C", 0.1667, 0.6667, 0.4144], ["C", 0.3333, 0.0, 0.4144], ["C", 0.1667, 0.1667, 0.4144], ["C", 0.3333, 0.5, 0.4144], ["C", 0.5, 0.8333, 0.4144], ["C", 0.5, 0.3333, 0.4144], ["C", 0.6667, 0.6667, 0.4144], ["C", 0.8333, 0.0, 0.4144], ["C", 0.6667, 0.1667, 0.4144], ["C", 0.8333, 0.5, 0.4144], ["C", 0.0, 0.8333, 0.4144], ["C", 0.0, 0.3333, 0.4144], ["Si", 0.1667, 0.6667, 0.3784], ["Si", 0.3333, 0.0, 0.3784], ["Si", 0.1667, 0.1667, 0.3784], ["Si", 0.3333, 0.5, 0.3784], ["Si", 0.5, 0.8333, 0.3784], ["Si", 0.5, 0.3333, 0.3784], ["Si", 0.6667, 0.6667, 0.3784], ["Si", 0.8333, 0.0, 0.3784], ["Si", 0.6667, 0.1667, 0.3784], ["Si", 0.8333, 0.5, 0.3784], ["Si", 0.0, 0.8333, 0.3784], ["Si", 0.0, 0.3333, 0.3784], ["C", 1.0, 0.5, 0.3665], ["C", 0.1667, 0.8333, 0.3665], ["C", 0.0, 0.0, 0.3665], ["C", 0.1667, 0.3333, 0.3665], ["C", 0.3333, 0.6667, 0.3665], ["C", 0.3333, 0.1667, 0.3665], ["C", 0.5, 0.5, 0.3665], ["C", 0.6667, 0.8333, 0.3665], ["C", 0.5, 1.0, 0.3665], ["C", 0.6667, 0.3333, 0.3665], ["C", 0.8333, 0.6667, 0.3665], ["C", 0.8333, 0.1667, 0.3665], ["Si", 1.0, 0.5, 0.3304], ["Si", 0.1667, 0.8333, 0.3304], ["Si", 0.0, 0.0, 0.3304], ["Si", 0.1667, 0.3333, 0.3304], ["Si", 0.3333, 0.6667, 0.3304], ["Si", 0.3333, 0.1667, 0.3304], ["Si", 0.5, 0.5, 0.3304], ["Si", 0.6667, 0.8333, 0.3304], ["Si", 0.5, 1.0, 0.3304], ["Si", 0.6667, 0.3333, 0.3304], ["Si", 0.8333, 0.6667, 0.3304], ["Si", 0.8333, 0.1667, 0.3304], ["C", 0.1667, 0.6667, 0.3184], ["C", 0.3333, 0.0, 0.3184], ["C", 0.1667, 0.1667, 0.3184], ["C", 0.3333, 0.5, 0.3184], ["C", 0.5, 0.8333, 0.3184], ["C", 0.5, 0.3333, 0.3184], ["C", 0.6667, 0.6667, 0.3184], ["C", 0.8333, 0.0, 0.3184], ["C", 0.6667, 0.1667, 0.3184], ["C", 0.8333, 0.5, 0.3184], ["C", 0.0, 0.8333, 0.3184], ["C", 0.0, 0.3333, 0.3184], ["H", 0.1667, 0.6667, 0.298], ["H", 0.3333, 0.0, 0.298], ["H", 0.1667, 0.1667, 0.298], ["H", 0.3333, 0.5, 0.298], ["H", 0.5, 0.8333, 0.298], ["H", 0.5, 0.3333, 0.298], ["H", 0.6667, 0.6667, 0.298], ["H", 0.8333, 0.0, 0.298], ["H", 0.6667, 0.1667, 0.298], ["H", 0.8333, 0.5, 0.298], ["H", 0.0, 0.8333, 0.298], ["H", 0.0, 0.3333, 0.298], ["Si", 0.9983, 0.4997, 0.9982], ["Si", 0.1701, 0.8346, 0.999], ["Si", 0.9993, 0.0098, 0.9989], ["Si", 0.1765, 0.3345, 0.0002], ["Si", 0.332, 0.662, 0.9979], ["Si", 0.3314, 0.1633, 0.9978], ["Si", 0.5033, 0.5, 0.9992], ["Si", 0.6633, 0.8301, 0.0066], ["Si", 0.503, 0.9985, 0.9981], ["Si", 0.6665, 0.3352, 0.9977], ["Si", 0.8435, 0.6787, 0.9982], ["Si", 0.8312, 0.1675, 0.0077], ["C", 0.1663, 0.6644, 0.011], ["C", 0.3375, 0.0003, 0.0112], ["C", 0.1682, 0.1668, 0.0121], ["C", 0.3378, 0.5021, 0.0121], ["C", 0.4973, 0.8308, 0.0116], ["C", 0.4997, 0.3315, 0.0109], ["C", 0.6709, 0.6678, 0.0119], ["C", 0.83, 0.999, 0.0131], ["C", 0.6658, 0.1687, 0.0118], ["C", 0.8338, 0.5033, 0.0104], ["C", 0.0052, 0.8426, 0.0113], ["C", 0.0026, 0.3331, 0.0114], ["Si", 0.1661, 0.6661, 0.047], ["Si", 0.3339, 0.0002, 0.047], ["Si", 0.1682, 0.1661, 0.0476], ["Si", 0.3342, 0.5, 0.0476], ["Si", 0.4978, 0.832, 0.0482], ["Si", 0.4993, 0.3326, 0.047], ["Si", 0.6671, 0.6658, 0.0483], ["Si", 0.8333, 0.9992, 0.0496], ["Si", 0.6653, 0.1675, 0.0484], ["Si", 0.8336, 0.5014, 0.0468], ["Si", 0.002, 0.8355, 0.0472], ["Si", 0.001, 0.3342, 0.0484], ["C", 0.1667, 0.5, 0.0599], ["C", 0.3333, 0.8333, 0.0599], ["C", 0.1667, 1.0, 0.0599], ["C", 0.3333, 0.3333, 0.0599], ["C", 0.5, 0.6667, 0.0599], ["C", 0.5, 0.1667, 0.0599], ["C", 0.6667, 0.5, 0.0599], ["C", 0.8333, 0.8333, 0.0599], ["C", 0.6667, 1.0, 0.0599], ["C", 0.8333, 0.3333, 0.0599], ["C", 0.0, 0.6667, 0.0599], ["C", 0.0, 0.1667, 0.0599], ["Si", 0.1667, 0.5, 0.096], ["Si", 0.3333, 0.8333, 0.096], ["Si", 0.1667, 1.0, 0.096], ["Si", 0.3333, 0.3333, 0.096], ["Si", 0.5, 0.6667, 0.096], ["Si", 0.5, 0.1667, 0.096], ["Si", 0.6667, 0.5, 0.096], ["Si", 0.8333, 0.8333, 0.096], ["Si", 0.6667, 1.0, 0.096], ["Si", 0.8333, 0.3333, 0.096], ["Si", 0.0, 0.6667, 0.096], ["Si", 0.0, 0.1667, 0.096], ["C", 0.1667, 0.6667, 0.108], ["C", 0.3333, 0.0, 0.108], ["C", 0.1667, 0.1667, 0.108], ["C", 0.3333, 0.5, 0.108], ["C", 0.5, 0.8333, 0.108], ["C", 0.5, 0.3333, 0.108], ["C", 0.6667, 0.6667, 0.108], ["C", 0.8333, 0.0, 0.108], ["C", 0.6667, 0.1667, 0.108], ["C", 0.8333, 0.5, 0.108], ["C", 0.0, 0.8333, 0.108], ["C", 0.0, 0.3333, 0.108], ["Si", 0.1667, 0.6667, 0.144], ["Si", 0.3333, 0.0, 0.144], ["Si", 0.1667, 0.1667, 0.144], ["Si", 0.3333, 0.5, 0.144], ["Si", 0.5, 0.8333, 0.144], ["Si", 0.5, 0.3333, 0.144], ["Si", 0.6667, 0.6667, 0.144], ["Si", 0.8333, 0.0, 0.144], ["Si", 0.6667, 0.1667, 0.144], ["Si", 0.8333, 0.5, 0.144], ["Si", 0.0, 0.8333, 0.144], ["Si", 0.0, 0.3333, 0.144], ["C", 1.0, 0.5, 0.1559], ["C", 0.1667, 0.8333, 0.1559], ["C", 0.0, 0.0, 0.1559], ["C", 0.1667, 0.3333, 0.1559], ["C", 0.3333, 0.6667, 0.1559], ["C", 0.3333, 0.1667, 0.1559], ["C", 0.5, 0.5, 0.1559], ["C", 0.6667, 0.8333, 0.1559], ["C", 0.5, 1.0, 0.1559], ["C", 0.6667, 0.3333, 0.1559], ["C", 0.8333, 0.6667, 0.1559], ["C", 0.8333, 0.1667, 0.1559], ["Si", 1.0, 0.5, 0.192], ["Si", 0.1667, 0.8333, 0.192], ["Si", 0.0, 0.0, 0.192], ["Si", 0.1667, 0.3333, 0.192], ["Si", 0.3333, 0.6667, 0.192], ["Si", 0.3333, 0.1667, 0.192], ["Si", 0.5, 0.5, 0.192], ["Si", 0.6667, 0.8333, 0.192], ["Si", 0.5, 1.0, 0.192], ["Si", 0.6667, 0.3333, 0.192], ["Si", 0.8333, 0.6667, 0.192], ["Si", 0.8333, 0.1667, 0.192], ["C", 0.1667, 0.6667, 0.204], ["C", 0.3333, 0.0, 0.204], ["C", 0.1667, 0.1667, 0.204], ["C", 0.3333, 0.5, 0.204], ["C", 0.5, 0.8333, 0.204], ["C", 0.5, 0.3333, 0.204], ["C", 0.6667, 0.6667, 0.204], ["C", 0.8333, 0.0, 0.204], ["C", 0.6667, 0.1667, 0.204], ["C", 0.8333, 0.5, 0.204], ["C", 0.0, 0.8333, 0.204], ["C", 0.0, 0.3333, 0.204], ["H", 0.1667, 0.6667, 0.2244], ["H", 0.3333, 0.0, 0.2244], ["H", 0.1667, 0.1667, 0.2244], ["H", 0.3333, 0.5, 0.2244], ["H", 0.5, 0.8333, 0.2244], ["H", 0.5, 0.3333, 0.2244], ["H", 0.6667, 0.6667, 0.2244], ["H", 0.8333, 0.0, 0.2244], ["H", 0.6667, 0.1667, 0.2244], ["H", 0.8333, 0.5, 0.2244], ["H", 0.0, 0.8333, 0.2244], ["H", 0.0, 0.3333, 0.2244], ["O", 0.4761, 0.4865, 0.907], ["O", 0.8718, 0.7871, 0.7875], ["O", 0.8467, 0.1529, 0.5543], ["Sr", 0.2117, 0.0489, 0.8366], ["Sr", 0.9103, 0.8299, 0.6406], ["O", 0.9198, 0.4192, 0.849], ["O", 0.6632, 0.3225, 0.9669], ["Sr", 0.4741, 0.0622, 0.789], ["O", 0.9961, 0.3515, 0.6145], ["O", 0.7027, 0.7932, 0.7227], ["O", 0.2549, 0.0914, 0.79], ["O", 0.3552, 0.3876, 0.6112], ["Sr", 0.9338, 0.9978, 0.7036], ["O", 0.1119, 0.4124, 0.9163], ["O", 0.1707, 0.8303, 0.9685], ["O", 0.8669, 0.1429, 0.7355], ["Sr", 0.6334, 0.4568, 0.8807], ["O", 0.3204, 0.6912, 0.5539], ["O", 0.5146, 0.4881, 0.5541], ["Sr", 0.3196, 0.6042, 0.7695], ["O", 0.9733, 0.0383, 0.9694], ["Sr", 0.6151, 0.6622, 0.8083], ["Sr", 0.095, 0.3919, 0.8227], ["O", 0.4811, 0.2899, 0.6715], ["O", 0.6912, 0.7309, 0.6101], ["Sr", 0.9012, 0.4817, 0.6418], ["Ca", 0.9211, 0.1684, 0.6482], ["O", 0.7078, 0.2881, 0.79], ["O", 0.378, 0.0677, 0.6182], ["Ca", 0.3323, 0.3421, 0.8016], ["Sr", 0.2333, 0.4747, 0.639], ["Sr", 0.9844, 0.6878, 0.6978], ["Sr", 0.5969, 0.5049, 0.6967], ["O", 0.4557, 0.6048, 0.6698], ["Sr", 0.1646, 0.6626, 0.9389], ["Sr", 0.709, 0.5278, 0.941], ["Sr", 0.302, 0.904, 0.5833], ["O", 0.103, 0.7918, 0.835], ["Ca", 0.5579, 0.809, 0.6933], ["O", 0.0415, 0.7108, 0.6093], ["O", 0.3358, 0.6574, 0.9672], ["Sr", 0.0299, 0.0694, 0.7674], ["Sr", 0.4864, 0.2893, 0.5846], ["O", 0.1214, 0.6061, 0.6708], ["Sr", 0.0866, 0.7161, 0.8783], ["O", 0.4388, 0.0363, 0.8374], ["Sr", 0.152, 0.1973, 0.5847], ["Sr", 0.8184, 0.9579, 0.5832], ["O", 0.457, 0.932, 0.6705], ["Sr", 0.5785, 0.4972, 0.6375], ["O", 0.316, 0.1491, 0.9671], ["O", 0.5313, 0.5025, 0.7708], ["O", 0.1237, 0.2779, 0.6728], ["Ca", 0.3535, 0.4848, 0.9426], ["Sr", 0.6648, 0.2677, 0.8365], ["O", 0.9933, 0.4775, 0.9675], ["O", 0.0324, 0.8687, 0.7349], ["Sr", 0.4809, 0.1295, 0.939], ["Sr", 0.3236, 0.7649, 0.8273], ["Ca", 0.7811, 0.6898, 0.7494], ["O", 0.7777, 0.937, 0.667], ["O", 0.5289, 0.114, 0.7378], ["Sr", 0.3299, 0.9503, 0.7078], ["O", 0.171, 0.3683, 0.555], ["O", 0.3418, 0.7161, 0.6145], ["O", 0.774, 0.2483, 0.6625], ["Sr", 0.831, 0.6216, 0.5809], ["Sr", 0.23, 0.5119, 0.697], ["O", 0.7712, 0.4769, 0.7291], ["Sr", 0.7891, 0.2755, 0.5839], ["O", 0.9766, 0.526, 0.5535], ["Sr", 0.5643, 0.8229, 0.6388], ["O", 0.6557, 0.8057, 0.5532], ["O", 0.3699, 0.7419, 0.7245], ["O", 0.3149, 0.7193, 0.8723], ["Sr", 0.2398, 0.1539, 0.6508], ["Ca", 0.4324, 0.9733, 0.8804], ["Sr", 0.1099, 0.8232, 0.776], ["O", 0.0012, 0.0578, 0.6194], ["O", 0.5215, 0.5126, 0.9689], ["Ca", 0.5965, 0.3408, 0.7576], ["O", 0.8698, 0.5611, 0.9035], ["Ca", 0.5463, 0.1513, 0.6504], ["O", 0.5264, 0.9982, 0.9682], ["Sr", 0.2935, 0.476, 0.8785], ["Sr", 0.8814, 0.3514, 0.8926], ["O", 0.9939, 0.9698, 0.5547], ["Sr", 0.6151, 0.9334, 0.7476], ["Sr", 0.7381, 0.2432, 0.7066], ["O", 0.2094, 0.2724, 0.842], ["O", 0.5092, 0.0166, 0.5558], ["O", 0.3541, 0.5597, 0.8151], ["Sr", 0.1362, 0.5468, 0.5854], ["O", 0.649, 0.4921, 0.8351], ["O", 0.8556, 0.706, 0.968], ["Sr", 0.8983, 0.5903, 0.8174], ["O", 0.6789, 0.3516, 0.5536], ["O", 0.4854, 0.847, 0.7866], ["Ca", 0.9905, 0.2803, 0.951], ["O", 0.1223, 0.3132, 0.7803], ["Sr", 0.0981, 0.9559, 0.9428], ["Ca", 0.2352, 0.8131, 0.6445], ["O", 0.3081, 0.138, 0.5549], ["O", 0.7914, 0.6053, 0.668], ["O", 0.0862, 0.5892, 0.7859], ["O", 0.1841, 0.3389, 0.9697], ["O", 0.1252, 0.9135, 0.6724], ["O", 0.2459, 0.9232, 0.9078], ["Sr", 0.9252, 0.3544, 0.765], ["O", 0.7084, 0.4183, 0.6096], ["Sr", 0.4704, 0.6313, 0.5816], ["O", 0.615, 0.2083, 0.8906]]}, "definitions": "The barrier for holes is the channel's valence edge less the insulator's, and that for electrons is the insulator's conduction edge less the channel's. By our own rule, the glass's valence edge passes over one filled level for every 20 anions, which in oxides usually puts it 0.2 to 0.7 eV under the highest, and with nitrogen can put it further. Its conduction edge passes over up to as many empty levels that are spread over fewer than ten atoms.", "run_times": ["r²SCAN and HSE06 on the channel's crystal (8 atoms): 8 s on 16 vCPUs (Intel Xeon).", "melt, quench and vibrations of the glass with PET-MAD, 6 runs (100 atoms): 1,116 to 1,822 s each on 4 vCPUs (AMD EPYC).", "r²SCAN relaxation of the glass in the DFT code, 6 runs (100 atoms): 267 to 800 s each on 16 vCPUs (Intel Xeon).", "levels of the glass in the DFT code, once with HSE06 and twice with dielectric-dependent PBE0, 6 runs (100 atoms): 283 to 463 s each on 16 vCPUs (AMD EPYC, Intel Xeon).", "melt and quench of the insulator on the channel with PET-MAD, 10 runs (280 atoms): 740 to 1,769 s each on 16 vCPUs (AMD EPYC, Intel Xeon).", "r²SCAN relaxation of the stack in the DFT code, 10 runs (376 atoms): 290 to 1,517 s each on 16 vCPUs (AMD EPYC, Intel Xeon)."]}